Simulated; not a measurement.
{"formula": "CuHg2GaTe4", "space_group": "I-4", "property": "refractive index and optical absorption", "method": {"name": "r²SCAN+rVV10 by independent particles, moved to HSE06's gap, without excitons, local fields, phonons or spin–orbit coupling", "program": "dft"}, "notes": ["The remaining notes are on the crystal's structure and ground state.", "r²SCAN+rVV10 puts Cu's and Ag's filled d levels too high, so such a compound's gap is typically 0.6 to 1.1 eV too narrow, and can close."], "caution": "Some of these results are doubtful; see the notes after them.", "values": {"refractive_index_at_589_nm": null, "onset_of_direct_absorption_at_1_per_μm_eV": null}, "structure": {"cell": {"a": 6.289, "c": 12.348}, "sites": [["Cu", "2a", 0, 0, 0], ["Hg", "2b", 0, 0, 0.5], ["Hg", "2c", 0, 0.5, 0.25], ["Ga", "2d", 0, 0.5, 0.75], ["Te", "8g", 0.2179, 0.2454, 0.8784]], "relaxed_in": "r²SCAN+rVV10", "starting_structure": "a calculated one from the Alexandria database"}, "ground_state": {"method": "r²SCAN+rVV10", "program": "dft", "energy_above_hull_meV_per_atom": 0, "magnetic_order": "none"}, "notes_on_the_results": {"notes": ["The unshifted direct gap is under 0.15 eV. The dipoles grow as one over that gap, and a shift doesn't shrink them, so the absorption near the edge can be far too high. So none of the figures in these notes is given as a value.", "Optical spectrum by independent particles, in the DFT code with r²SCAN+rVV10, without excitons, local fields, phonons or spin–orbit coupling. Every transition is moved up by 0.53 eV, which makes the least direct gap 0.61 eV, as in HSE06. That is also its band gap.", "The transition across r²SCAN+rVV10's least direct gap, at Γ, is allowed: its Kane energy 2|p|²/m is 9.77 eV, as a mean over polarisations. That is summed over the 3 transitions within about 0.03 eV of the lowest.", "Averaged over polarisations, absorption reaches 1 per μm (10⁴ cm⁻¹) at 0.62 eV, which is 0.02 eV above the band gap of 0.61 eV, and 10 per μm at 1.84 eV. At 589 nm (2.10 eV) it is 19 per μm.", "Up to 8 eV, the mean ε₂ has peaks of 12 at 2.3 eV and 11 at 4.5 eV.", "With the ions held, the mean permittivity is 11.99 in the static limit, for a long-wave index of 3.46 and a birefringence of 0.039. At 589 nm the mean refractive index is 4.23 (4.25 across c and 4.18 along c), with a birefringence of 0.064. That photon's energy lies above the direct gap, so the index there is the real part of a complex one, and can change fast with the wavelength. The mean index doesn't rise from 656 nm to 486, where it is 3.91 and 3.44, so it has no Abbe number.", "Sunlight (AM1.5G) offers 62.0 mA/cm² above the band gap of 0.61 eV, of which a film 500 nm thick on a mirror, with no reflection at its front, absorbs 60.5. With only the radiative loss of a perfect absorber with that gap, the film's efficiency would be 18.7%.", "The shift exceeds the gap that it corrects, so the strength of the absorption near the edge is uncertain."], "on_the_method": {"known_error": "Our tests don't cover a spectrum that fails its checks."}}, "run_times": {"this_property": ["HSE06 single point with band energies, 2 runs (8 atoms, 75 k-points): 38 s (bands at 1 k-point) and 48 s (bands at 3 k-points) on 16 vCPUs (AMD EPYC).", "HSE06 single point (8 atoms, 75 k-points): 76 s on 16 vCPUs (AMD EPYC).", "r²SCAN+rVV10 single point with independent-particle optics, 2 runs (8 atoms, 245 k-points): 69 s (1 k-point for the optics, 12 empty bands) and 22 min (44 empty bands) on 4 vCPUs (AMD EPYC).", "Together these used 2.3 vCPU-hours."]}}